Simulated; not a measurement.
{"formula": "La3CuGe2", "space_group": "Pnma", "property": "relaxed structure and formation energy", "method": {"name": "r²SCAN", "program": "dft", "known_error": "On alloys and other crystals with few anions or none in our tests, it missed measured formation enthalpies by 0.05 eV per atom and volumes by 1.5% on average. Its competing phases and elements may have used any of our builds. Put on one zero, their energies agreed within 0.13 meV per atom in nine of ten, but about one magnetic run in fifty ended in another state."}, "notes": ["A learned potential took the relaxation's first steps, and DFT finished it. No distortion of lower symmetry was looked for, except any that an order of spins or orbitals brings, so the crystal may be unstable against one.", "The hull is built from a list of measured and predicted phases of these elements, in the same method. Most of those were relaxed by a learned potential and then loosely by DFT, which in a few left the potential's cell as it was.", "In our tests the cohesive energies of 22 transition metals missed by 0.4 eV per atom on average, and a compound carries its elements' errors in proportion.", "The states at the Fermi level are averaged over about 0.1 eV.", "A label such as La1 counts that element's sites, in the structure's order.", "The formation energy is relative to double hcp La, fcc Cu and diamond Ge.", "Our list of phases has no other structure of this formula, so none was compared.", "r²SCAN can give a metal moments that are too large, or that the real one lacks, and can choose the wrong order."], "values": {"formation_energy_eV_per_atom": -0.767, "energy_above_hull_meV_per_atom": 28, "cohesive_energy_eV_per_atom": 4.67, "band_gap_eV": 0.0, "states_at_fermi_level_per_eV_per_atom": 0.42, "unenhanced_sommerfeld_coefficient_mJ_per_K2_per_mol_of_atoms": 0.98, "density_g_per_cm3": 6.44, "volume_Å3_per_atom": 26.86, "magnetic_order": "ferromagnetic", "kind_of_order_is_decided_in_this_method": true, "net_moment_μB_per_formula_unit": 1.88, "dimensions_of_bonding": 3, "is_polar": false, "nearest_neighbours_Å": {"Cu–Ge": 2.57, "La–Cu": 3.06, "La–Ge": 3.16}, "neighbours": {"La1": "1 Cu at 3.11 Å, 5 Ge (2 at 3.18, 2 at 3.24 and 1 at 3.38 Å) and 5 La (2 at 3.95, 1 at 3.96 and 2 at 3.99 Å)", "La2": "2 Cu at 3.06 Å, 4 Ge (2 at 3.16, 1 at 3.22 and 1 at 3.25 Å) and 5 La (1 at 3.73, 2 at 3.83 and 2 at 3.95 Å)", "La3": "5 Ge (1 at 3.16, 2 at 3.20 and 2 at 3.21 Å), 3 Cu (1 at 3.18 and 2 at 3.19 Å) and 6 La at 3.73 to 4.01 Å", "Cu": "3 Ge (2 at 2.57 and 1 at 2.61 Å) and 6 La at 3.06 to 3.19 Å", "Ge1": "1 Cu at 2.61 Å and 7 La at 3.16 to 3.38 Å [1 more La at 3.99 Å]", "Ge2": "2 Cu at 2.57 Å (116° apart) and 7 La at 3.16 to 3.25 Å"}, "lowest_mixture_of_other_formulas": [{"formula": "La4Ge3", "space_group": "I-43d", "share_of_atoms": 0.7, "formation_energy_eV_per_atom": -0.974, "structure_is_by_analogy": true}, {"formula": "LaCu2", "space_group": "P6/mmm", "share_of_atoms": 0.2, "formation_energy_eV_per_atom": -0.195, "structure_is_from": "the Materials Project"}, {"formula": "LaCuGe", "space_group": "P6_3/mmc", "share_of_atoms": 0.1, "formation_energy_eV_per_atom": -0.743, "structure_is_by_analogy": true}], "energy_above_that_mixture_meV_per_atom": 28}, "structure": {"cell": {"a": 12.144, "b": 4.366, "c": 12.16}, "sites": [["La", "4c", 0.0567, 0.25, 0.1252], ["La", "4c", 0.206, 0.25, 0.8073], ["La", "4c", 0.3765, 0.25, 0.0624], ["Cu", "4c", 0.1295, 0.25, 0.3707], ["Ge", "4c", 0.3052, 0.25, 0.4945], ["Ge", "4c", 0.4711, 0.25, 0.8206]], "relaxed_in": "r²SCAN", "before_relaxation": {"source": "a calculated one from the Alexandria database", "space_group": "Pnma", "cell": {"a": 12.137, "b": 4.382, "c": 12.084}, "sites": [["La", "4c", 0.0573, 0.25, 0.1242], ["La", "4c", 0.2079, 0.25, 0.8046], ["La", "4c", 0.3769, 0.25, 0.0613], ["Cu", "4c", 0.1294, 0.25, 0.3698], ["Ge", "4c", 0.3064, 0.25, 0.494], ["Ge", "4c", 0.4735, 0.25, 0.8174]]}}, "run_times": {"relaxation_and_ground_state": ["The learned potential PET-MAD, first guess at the structure, which DFT may not use (24 atoms): 18 s on 4 vCPUs (AMD EPYC).", "r²SCAN single point, 2 runs (24 atoms): 36 s (48 k-points, light settings) and 63 s (20 k-points, spin-polarised) on 4 vCPUs (Intel Xeon).", "r²SCAN single point, 34 runs (spin-polarised): from 12 s (24 atoms, 48 k-points, light settings) to 3.4 min (48 atoms, 24 k-points, light settings) on 16 vCPUs, summing to 50 min.", "r²SCAN relaxation, 2 runs (24 atoms, 81 k-points, spin-polarised): 48 s (6 steps) and 2.7 min (10 steps) on 16 vCPUs (AMD EPYC).", "r²SCAN single point with band energies (24 atoms, 144 k-points, bands at 74 k-points, spin-polarised): 2.1 min on 16 vCPUs (Intel Xeon).", "Together these used 15 vCPU-hours."]}}